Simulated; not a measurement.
{"formula": "Ti2NbFe5B2", "space_group": "P4/mbm", "property": "electric field gradients and quadrupole couplings", "method": {"name": "r²SCAN", "program": "dft", "known_error": "In our tests on 74 crystals, 83 quadrupole couplings of various elements lay typically 10% from the measured ones, and within 25% four times in five, though small ones can be far off."}, "notes": ["The gradients are for atoms at rest. Vzz is the tensor's principal value of largest size. A coupling is the size of eQVzz/h, for the isotope's tabulated quadrupole moment Q (Stone, IAEA, INDC(NDS)-0833, 2021). A site's number counts its element's sites in the structure's order.", "The remaining notes are on the crystal's structure and ground state.", "r²SCAN puts the magnetic metals Cr, Fe and Co too low in energy beside many of their compounds, so one that has been made can seem unstable, most of all where that element is among its competing phases."], "caution": "Some of these results are doubtful; see the notes after them.", "values": {"sites": {"Ti": {"Vzz_1e21_V_per_m2": 0.84, "asymmetry": 0.83, "isotope": "49Ti", "quadrupole_coupling_size_MHz": 5.0, "highest_NQR_line_MHz": 0.992}, "Nb": {"Vzz_1e21_V_per_m2": 0.39, "asymmetry": 0.0, "isotope": "93Nb", "quadrupole_coupling_size_MHz": 3.01, "highest_NQR_line_MHz": 0.501}, "Fe1": {"Vzz_1e21_V_per_m2": 5.22, "asymmetry": 0.64}, "Fe2": {"Vzz_1e21_V_per_m2": 2.2, "asymmetry": 0.85}, "B": {"Vzz_1e21_V_per_m2": -0.08, "asymmetry": 0.93, "Vzz_axis": "along c", "isotope": "11B", "quadrupole_coupling_size_MHz": 0.076, "highest_NQR_line_MHz": 0.043}}}, "structure": {"cell": {"a": 8.67, "c": 2.903}, "sites": [["Ti", "4g", 0.174, 0.674, 0], ["Nb", "2a", 0, 0, 0], ["Fe", "2c", 0, 0.5, 0.5], ["Fe", "8j", 0.0705, 0.2212, 0.5], ["B", "4g", 0.3797, 0.8797, 0]], "relaxed_in": "r²SCAN", "starting_structure": "a calculated one from the Alexandria database"}, "ground_state": {"method": "r²SCAN", "program": "dft", "energy_above_hull_meV_per_atom": 202, "magnetic_order": "none"}, "notes_on_the_results": {"notes": ["By Löwdin's projections, B's p orbital along the axis of Vzz holds 0.91 electrons, and the two across it 0.98 each on average. These counts move charge from anions to cations, so they compare only between sites with like neighbours, and to about 0.03 electron. In our tests an imbalance of under 0.2 electron followed the gradient poorly.", "At Ti, Nb, Fe1 and Fe2, a coarser mesh of k-points may change the gradient by up to a quarter, or by 0.04 × 10²¹ V/m² where it is small.", "Where the asymmetry is near 1, Vzz's sign and axis say little."]}, "run_times": {"this_property": ["r²SCAN single point with electric field gradients (20 atoms, 864 k-points): 23 s on 16 vCPUs (Intel Xeon).", "r²SCAN single point with electric field gradients (20 atoms, 384 k-points): 64 s on 4 vCPUs (Intel Xeon).", "r²SCAN single point (20 atoms, 384 k-points): 48 s on 4 vCPUs (AMD EPYC).", "Together these used 14 vCPU-minutes."]}}